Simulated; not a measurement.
{"formula": "LaNi2AsP", "space_group": "P4/nmm", "property": "orbital make-up of the electronic states", "method": {"name": "r²SCAN, with Löwdin's projections of the states", "program": "our DFT code", "known_error": "In our tests on 61 crystals, our DFT code and VASP agreed within 0.05 eV on a centre and 1 point on a share nine times in ten, but another choice of orbitals often changes a share by 10 to 60% of itself, and typically moves a centre by 0.1 eV, or by 0.3 for an early metal's d and 0.7 for a metal's p."}, "notes": ["Our DFT code projects the states on free atoms' orbitals, made orthogonal by Löwdin's method, and our own script averages over energy, so counts and shares are approximate.", "A shell's centre is the mean energy of the middle 80% of its filled states, over all its element's atoms, and its marks are the means around their 10% and 90% points. Its count includes its share of the bonds, so a formally empty shell has one too.", "Energies are from the Fermi level, and states are counted down to −12 eV, or −17 for La 5d, As 4s, As 4p and P 3p. A shell may have gaps between its marks, so its centre is a mean and needn't be a level. Weight in a distant band can pull a mark far out, and the centre too.", "Densities of states are of both spins, and are converged to about 5%, except beside narrow peaks and in dips. Those at the Fermi level are averaged over about 0.1 eV, so beside a steep edge they take in its tail.", "The rest of the states lies in shells that aren't named, such as most elements' outer s, or in no orbital, as between the atoms. Most metals' empty p shells aren't projected on, so their neighbours' counts and shares take in part of that weight.", "The d shell of La is wide enough to take in part of the neighbours' states, so its weight in the filled states and at the Fermi level can be too high.", "The f shell of La is empty in the free atom, so its count is mixed in from other states, and its weight in the filled states and at the Fermi level depends much on the projection."], "values": {"filled_shells": {"La 5d": {"electrons_per_atom": 2.3, "centre_eV": null, "lower_mark_eV": null, "upper_mark_eV": -0.5}, "La 4f": {"electrons_per_atom": 0.2, "centre_eV": -2.09, "lower_mark_eV": -5.6, "upper_mark_eV": -0.3}, "Ni 3d": {"electrons_per_atom": 8.9, "centre_eV": -2.13, "lower_mark_eV": -4.0, "upper_mark_eV": -0.8}, "As 4s": {"electrons_per_atom": 1.6, "centre_eV": -11.56, "lower_mark_eV": -13.4, "upper_mark_eV": -5.1}, "As 4p": {"electrons_per_atom": 3.5, "centre_eV": -4.35, "lower_mark_eV": null, "upper_mark_eV": -1.2}, "P 3p": {"electrons_per_atom": 3.8, "centre_eV": -4.12, "lower_mark_eV": -5.7, "upper_mark_eV": -1.3}}, "states_at_the_fermi_level_per_eV_per_atom": 0.37, "mean_states_per_eV_per_atom_in_ranges_from_the_fermi_level": {"−1.5 to 0 eV": 0.78, "−0.3 to 0 eV": 0.52, "0 to 0.3 eV": 0.39, "0 to 1.5 eV": 0.31}, "shares_at_the_fermi_level_percent": {"Ni 3d": 51, "La 5d": 15, "P 3p": 15, "As 4p": 10, "La 4f": 3, "As 4s": 1, "the rest": 5}, "states_at_the_fermi_level_per_eV_per_atom_of_its_element": {"La 5d": 0.28, "La 4f": 0.062, "Ni 3d": 0.48, "As 4s": 0.022, "As 4p": 0.18, "P 3p": 0.28}}, "structure": {"origin_choice": 2, "cell": {"a": 4.165, "c": 9.322}, "sites": [["La", "2c", 0.25, 0.25, 0.2407], ["Ni", "2a", 0.75, 0.25, 0], ["Ni", "2c", 0.25, 0.25, 0.6258], ["As", "2b", 0.75, 0.25, 0.5], ["P", "2c", 0.25, 0.25, 0.876]], "relaxed_in": "r²SCAN", "starting_structure": "a calculated one from the Open Quantum Materials Database"}, "ground_state": {"method": "r²SCAN", "program": "our DFT code", "energy_above_hull_meV_per_atom": 70, "magnetic_order": "none"}, "notes_on_the_results": {"notes": ["Part of La 5d lies far down, among the s bands, which pull its lower mark down to −9.9 eV, and can pull its centre too, which comes out at −3.38 eV, so neither is given as a value.", "Part of As 4p lies far down, among the s bands, which pull its lower mark down to −7.7 eV, so that isn't given as a value.", "Within 1.5 eV of the Fermi level the density of states, per eV and atom and averaged over about 0.1 eV, is highest (1.59) at the lower end of that range. Within 1.5 eV of the Fermi level it is lowest (0.23) at +1.10 eV."]}, "run_times": {"this_property": ["Our DFT code, r²SCAN single point with density of states (10 atoms, 324 k-points, 1,792-point k-mesh for the density of states): 17 s on 16 vCPUs (AMD EPYC)."]}}